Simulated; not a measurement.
{"formula": "GdIrI6", "space_group": "C2", "property": "effective masses", "method": {"name": "r²SCAN+rVV10 without spin–orbit coupling or phonons, as the bare bands' conductivity masses, averaged over each edge's carriers at 300 K", "program": "The DFT code and BoltzTraP2 26.3.1", "known_error": "We have no test on magnets, whose masses depend strongly on the functional."}, "notes": ["The layers lie in the ab plane.", "A carrier's mass is the harmonic mean over directions.", "The distance to the next band is the least at one k-point, among the states within 0.1 eV of the edge.", "A density-of-states mass is that of one band with both spins which would hold as many carriers.", "Spin–orbit coupling on its heavy atoms can change the masses markedly.", "The moments are held in their order, which a real crystal may have lost at 300 K. Another order, even of nearly the same energy, can halve or double a heavy mass.", "Coordinates of k are in the reciprocal axes of the conventional cell.", "The remaining notes are on the crystal's structure and ground state.", "The gap of a halide in r²SCAN+rVV10 is typically 25 to 35% too narrow, by our tests.", "With spin–orbit coupling a gap in r²SCAN+rVV10 is usually too narrow, so it needn't be nearer the real one than the gap without.", "r²SCAN+rVV10 can choose the wrong magnetic order, or give one to a crystal that really has none."], "caution": "The crystal's structure or ground state is in some doubt; see the notes after the results.", "structure": {"cell": {"a": 7.178, "b": 12.38, "c": 7.165, "beta": 109.02}, "sites": [["Gd", "2a", 0, 0, 0], ["Ir", "2a", 0, 0.6678, 0], ["I", "4c", 0.2348, 0.8157, 0.2449], ["I", "4c", 0.2214, 0.5146, 0.2413], ["I", "4c", 0.2256, 0.6727, 0.7635]], "relaxed_in": "r²SCAN+rVV10", "starting_structure": "a calculated one from the Open Quantum Materials Database"}, "values": {"electron_mass_mₑ": 1.9, "electron_masses_by_direction_mₑ": {"at 6° from [101]": 0.93, "along b": 2.6, "at 6° from [10−1]": 10}, "electron_mass_within_layers_mₑ": 2.8, "electron_density_of_states_mass_mₑ": 3.7, "effective_density_of_conduction_states_at_300_K_per_cm3": 1.8e+20, "conduction_bottom_at": "zone-boundary point k = (0, 1, 0.5)", "distance_to_the_next_conduction_band_of_its_spin_eV": 0.07, "distance_to_the_conduction_bottom_of_the_other_spin_eV": 0.04, "hole_mass_mₑ": 1.7, "hole_masses_by_direction_mₑ": {"at 7° from [101]": 0.87, "at 7° from [10−1]": 1.9, "along b": 10}, "hole_mass_within_layers_mₑ": 2.6, "hole_density_of_states_mass_mₑ": 2.3, "effective_density_of_valence_states_at_300_K_per_cm3": 9e+19, "valence_top_at": "near k = (0.49, 0, −0.52)", "distance_to_the_next_valence_band_of_its_spin_eV": 0.23, "distance_to_the_valence_top_of_the_other_spin_eV": 0.03}, "ground_state": {"method": "r²SCAN+rVV10", "program": "dft", "energy_above_hull_meV_per_atom": 61, "magnetic_order": "ferromagnetic", "kind_of_order_is_decided_in_this_method": false}, "notes_on_the_results": {"notes": ["The remaining notes are on the crystal's structure and ground state.", "The magnetic order is undecided, since the lowest states are too close to rank with confidence. The spins lie 7.2 Å or more apart and hardly couple, so they would be paramagnetic at all but the lowest temperatures."]}, "run_times": {"this_property": ["r²SCAN+rVV10 single point with band energies, 6 runs (8 atoms, 160 k-points, spin-polarised): from 17 s (bands at 1 k-point) to 2.4 min (bands at 320 k-points) on 16 vCPUs (Intel Xeon), summing to 8.1 min.", "BoltzTraP2, band interpolation and Boltzmann transport (8 atoms, 13 bands, 586 irreducible k-points): 9 s on 4 vCPUs (AMD EPYC).", "Together these used 2.2 vCPU-hours."]}}